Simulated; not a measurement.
{"formula": "GaGeO3", "space_group": "P-31m", "property": "point defect", "of": {"defect": "N on O's site"}, "method": {"name": "HSE06 supercell at one k-point, with the atoms held where r²SCAN left them after a search in PBEsol, and corrected for its size", "program": "VASP 6.6.1, with our DFT code for the band gap and the permittivities, and pydefect 0.10.1 for the correction"}, "notes": ["Charges from +1 to −1 were calculated, in a supercell of 80 atoms whose images lie 9.9 Å apart. There, at one mean-value k-point, away from Γ, VASP relaxed nine defect structures with PBEsol, and then, with r²SCAN, the best at each charge that the defect held. A relaxation stops, often at its first step in the second functional, once it is predicted to gain under 4 meV more in the first or 8 meV in the second, and that gain is counted. One that runs out of steps may have up to 50 meV left. The size correction (after Kumagai and Oba) uses a static permittivity of 8.2 to 11.0 by axis.", "Only the nearest neighbours are listed, so longer bonds may be left out.", "The remaining notes are on the crystal's structure and ground state.", "The gap in r²SCAN is typically 20 to 30% too narrow, by our tests."], "caution": "Some of these results are doubtful; see the notes after them.", "structure": {"cell": {"a": 4.956, "c": 5.845}, "sites": [["Ga", "2c", "1/3", "2/3", 0], ["Ge", "2e", 0, 0, 0.2933], ["O", "6k", 0.3378, 0, 0.1868]], "relaxed_in": "r²SCAN", "starting_structure": "a calculated one from the Alexandria database"}, "values": {"host_band_gap_eV": 3.93, "stable_charges": [0, -1], "transition_levels": [{"charges": "0/-1", "above_valence_band_eV": 2.07, "below_conduction_band_eV": 1.86}]}, "ground_state": {"method": "r²SCAN", "program": "our DFT code", "energy_above_hull_meV_per_atom": 44, "magnetic_order": "none"}, "notes_on_the_results": {"notes": ["VASP then ran HSE06 on three of the defect's structures and on the perfect cell, with the atoms held. Those are the states that were stable in r²SCAN or might become so, and the hybrid hasn't tested any other charge. The valence-band top is the perfect cell's highest level, moved by r²SCAN's step from its k-point to the true top, and the gap of 3.9 eV is HSE06's by our DFT code.", "As the Fermi level rises through the gap, the defect's charge goes from 0 to −1. (0/−1) lies 2.07 eV above the valence-band top and 1.86 eV below the conduction-band bottom. No positive state was found to be stable in the gap.", "Counting from the valence-band top, the study from r²SCAN's energies, in the same gap, has (0/−1) at 2.07 eV.", "At a charge of −1, it has 1 Ge at 1.78 Å and 2 Ga at 1.90 Å, where O had 1 Ge at 1.79 Å and 2 Ga at 1.97 Å. At a charge of 0, with one unpaired electron and 79% of the atoms' spin on one N, it has 1 Ge at 1.85 Å and 2 Ga at 1.96 Å, where O had 1 Ge at 1.79 Å and 2 Ga at 1.97 Å.", "HSE06 often makes so wide a gap too narrow, by a few tenths of an eV or, in the widest, by over 2 eV, so levels may lie further from one edge or both than is given, and one just inside the true gap may be missed."], "on_the_method": {"known_error": "Only two deep acceptors' levels were checked, which were 0.06 and 0.13 eV deeper than measured."}}, "run_times": {"this_property": ["Our DFT code, r²SCAN single point (10 atoms, 81 k-points): 6 s on 4 vCPUs (Intel Xeon Platinum 8259CL).", "Our DFT code, HSE06 single point with band energies (10 atoms, 81 k-points, bands at 2 k-points): 30 s on 16 vCPUs (AMD EPYC).", "Our DFT code, r²SCAN single point with band energies (10 atoms, 180 k-points, bands at 4 k-points): 7 s on 4 vCPUs (AMD EPYC).", "Our DFT code, r²SCAN DFPT Γ-point phonons, permittivity and Born charges with their ground state (10 atoms, 81 k-points, further k-points of its own for the field's response): 43 s on 4 vCPUs (AMD EPYC 9R45).", "pydefect, finite-size charge corrections, 10 runs: 2 to 3 s each on 4 vCPUs, summing to 21 s.", "Its runs, timed or not, include those on the perfect crystal, and the semilocal search for the defect's structures."]}}